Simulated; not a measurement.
{"formula": "Li3YBr4Cl2", "space_group": "C2", "property": "spin–orbit splittings at the band edges", "method": {"name": "r²SCAN with spin–orbit coupling", "program": "dft", "known_error": "In our tests on 11 semiconductors with no atom heavier than tellurium, r²SCAN's split-off energies were typically 5% under the measured ones (in Carrier and Wei, arXiv:cond-mat/0403409), while its gaps are usually too narrow, and its spin splittings have had only one test against measurement (Sakano et al., arXiv:1205.3005)."}, "notes": ["The bands, and so the gap, were made self-consistent with spin–orbit coupling, with no atom moved.", "Coordinates of k are in the reciprocal axes of the conventional cell.", "The remaining notes are on the crystal's structure and ground state.", "The gap of a halide in r²SCAN+rVV10 is typically 25 to 35% too narrow, by our tests."], "values": {"r²SCAN_gap_without_the_coupling_eV": 4.57, "r²SCAN_gap_with_the_coupling_eV": 4.53, "valence_top_at": "zone-boundary point k = (0, 1, 0)", "conduction_bottom_at": "zone-boundary point k = (0.5, 0.5, −0.5)", "valence_spin_splitting_meV": 0, "valence_spin_splitting_coefficient_α_eV_Å": "under 0.05", "conduction_spin_splitting_meV": 0, "conduction_spin_splitting_coefficient_α_eV_Å": "under 0.05"}, "structure": {"cell": {"a": 6.725, "b": 11.516, "c": 6.68, "beta": 110.87}, "sites": [["Li", "2a", 0, 0, 0], ["Li", "2a", 0, 0.3406, 0], ["Li", "2b", 0, 0.4875, 0.5], ["Y", "2a", 0, 0.6776, 0], ["Br", "4c", 0.247, 0.5018, 0.258], ["Br", "4c", 0.2466, 0.1669, 0.2492], ["Cl", "4c", 0.252, 0.8452, 0.2222]], "relaxed_in": "r²SCAN+rVV10", "starting_structure": "a calculated one, made by putting other elements into a structure from the Materials Project or the Crystallography Open Database and relaxing it with the learned potential PET-OMat"}, "ground_state": {"method": "r²SCAN+rVV10", "program": "dft", "energy_above_hull_meV_per_atom": 10, "magnetic_order": "none"}, "notes_on_the_results": {"notes": ["Without the coupling, neither edge is a threefold level that lies clear of the other bands, so no split-off energy is given.", "Spins at the valence edge: the band's two branches lie within 1 meV of each other. Near the zone-boundary point k = (0, 1, 0) they have no splitting that is linear in k, or one with a coefficient under 0.05 eV Å. The fit gives about 0.021, which is too small to be resolved here.", "Spins at the conduction edge: the band's two branches lie within 1 meV of each other. Near the zone-boundary point k = (0.5, 0.5, −0.5) they have no splitting that is linear in k, or one with a coefficient under 0.05 eV Å. The fit gives about 0.037, which is too small to be resolved here."]}, "run_times": {"this_property": ["r²SCAN single point, 2 runs (10 atoms): 11 s (36 k-points) and 29 s (180 k-points) on 4 vCPUs (Intel Xeon).", "r²SCAN single point with band energies, 2 runs (10 atoms, 36 k-points): 17 s (bands at 13 k-points) and 45 s (bands at 68 k-points) on 4 vCPUs (Intel Xeon).", "r²SCAN+SOC single point with band energies (10 atoms, 36 k-points, with a search for the band edges over many further k-points): 27 s on 16 vCPUs (Intel Xeon).", "Together these used 14 vCPU-minutes."]}}